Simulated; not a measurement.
{"formula": "Y4N2S3", "space_group": "C2/c", "property": "electric field gradients and quadrupole couplings", "method": {"name": "r²SCAN", "program": "dft", "known_error": "In our tests on 74 crystals, 83 quadrupole couplings of various elements lay typically 10% from the measured ones, and within 25% four times in five, though small ones can be far off."}, "notes": ["The gradients are for atoms at rest. Vzz is the tensor's principal value of largest size. A coupling is the size of eQVzz/h, for the isotope's tabulated quadrupole moment Q (Stone, IAEA, INDC(NDS)-0833, 2021). A site's number counts its element's sites in the structure's order.", "The remaining notes are on the crystal's structure and ground state.", "The gap in r²SCAN is typically 20 to 30% too narrow, by our tests."], "caution": "Some of these results are doubtful; see the notes after them.", "structure": {"cell": {"a": 17.282, "b": 9.514, "c": 12.332, "beta": 134.98}, "sites": [["Y", "8f", 0.0916, 0.2045, 0.6828], ["Y", "8f", 0.1186, 0.192, 0.2451], ["Y", "8f", 0.1359, 0.4449, 0.0296], ["Y", "8f", 0.1759, 0.0424, 0.0644], ["N", "8f", 0.0836, 0.2297, 0.0377], ["N", "8f", 0.1907, 0.0093, 0.7535], ["S", "4c", 0.25, 0.25, 0], ["S", "4e", 0, 0.9755, 0.25], ["S", "8f", 0.0983, 0.4968, 0.7228], ["S", "8f", 0.141, 0.2496, 0.5065]], "relaxed_in": "r²SCAN", "starting_structure": "a guess, made by putting other elements into another crystal's structure, and relaxing or resizing it with learned potentials"}, "values": {"sites": {"Y1": {"Vzz_1e21_V_per_m2": -15.9, "asymmetry": 0.54}, "Y2": {"Vzz_1e21_V_per_m2": 12.0, "asymmetry": 0.38}, "Y3": {"Vzz_1e21_V_per_m2": 12.6, "asymmetry": 0.95}, "Y4": {"Vzz_1e21_V_per_m2": 8.76, "asymmetry": 0.82}, "N1": {"Vzz_1e21_V_per_m2": 1.43, "asymmetry": 0.28, "Vzz_axis": "at 82° to its shortest bond (to Y)", "isotope": "14N", "quadrupole_coupling_size_MHz": 0.709, "highest_NQR_line_MHz": 0.581}, "N2": {"Vzz_1e21_V_per_m2": -0.9, "asymmetry": 0.56, "Vzz_axis": "at 50° to its shortest bond (to Y)", "isotope": "14N", "quadrupole_coupling_size_MHz": 0.444, "highest_NQR_line_MHz": 0.395}, "S1": {"Vzz_1e21_V_per_m2": 2.18, "asymmetry": 0.21, "isotope": "33S", "quadrupole_coupling_size_MHz": 3.66, "highest_NQR_line_MHz": 1.84}, "S2": {"Vzz_1e21_V_per_m2": 2.07, "asymmetry": 0.76, "isotope": "33S", "quadrupole_coupling_size_MHz": 3.47, "highest_NQR_line_MHz": 1.89}, "S3": {"Vzz_1e21_V_per_m2": -1.96, "asymmetry": 0.73, "isotope": "33S", "quadrupole_coupling_size_MHz": 3.28, "highest_NQR_line_MHz": 1.78}, "S4": {"Vzz_1e21_V_per_m2": 1.85, "asymmetry": 0.52, "isotope": "33S", "quadrupole_coupling_size_MHz": 3.11, "highest_NQR_line_MHz": 1.62}}}, "ground_state": {"method": "r²SCAN", "program": "dft", "energy_above_hull_meV_per_atom": 44, "magnetic_order": "none"}, "notes_on_the_results": {"notes": ["By Löwdin's projections, N1's p orbital along the axis of Vzz holds 1.39 electrons, and the two across it 1.43 each on average; N2's p orbital along the axis of Vzz holds 1.42 electrons, and the two across it 1.41 each on average. These counts move charge from anions to cations, so they compare only between sites with like neighbours, and to about 0.03 electron. In our tests an imbalance of under 0.2 electron followed the gradient poorly.", "Where the asymmetry is near 1, Vzz's sign and axis say little.", "The remaining notes are on the crystal's structure and ground state.", "The crystal lies 44 meV per atom above another structure of this formula, one from the Materials Project in space group C2/m."]}, "run_times": {"this_property": ["r²SCAN single point with electric field gradients (36 atoms, 72 k-points): 34 s on 16 vCPUs (Intel Xeon).", "r²SCAN single point (36 atoms, 72 k-points): 32 s on 16 vCPUs (Intel Xeon).", "Together these used 18 vCPU-minutes."]}}